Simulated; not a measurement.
{"material": "amorphous Ta₅₉Al₂₅Hf₁₆ oxide", "family": "amorphous high-κ oxides", "design": {"base": "Ta", "second": "Hf", "second_percent": 16, "third": "Al", "third_percent": 25, "fourth": null, "fourth_percent": 0, "nitrogen": 0}, "nominal_atomic_percent": {"Al": 7.89, "Hf": 5.05, "O": 68.45, "Ta": 18.61}, "method": "One cell of this glass, which learned potentials quenched from the melt and DFT then relaxed. One cell's values scatter about the glass's. Springs kept the hot anions from pairing. So fast a quench leaves more disorder than a real glass has, and the composition may really crystallise or unmix. VASP then calculated the cells in r²SCAN+rVV10 at one k-point, without spin. A cell counts as relaxed if no force is over 0.15 eV/Å. A learned potential proposes how the ions follow a strain or a field, and directions in which it slides are pinned. That can leave one cell's modulus a fifth too high. The moduli are Voigt's averages, an upper bound. Neighbours are counted within 1.32 times the cation's usual distance to its three nearest anions, and their means are over the cations. The mean bond length averages each kind of bond's median. The formation energy is from the elements' crystals and molecules, whose runs had their own cutoff and k-meshes, with no correction. The electrons' responses are plain r²SCAN's. The spectrum is of independent electrons on a finer mesh, with the empty bands raised by HSE06's shift. Tauc's line is fitted where α is 30,000 to 200,000 per cm, and no gap is given where it ends well below the cells' lowest transitions. The index is at 633 nm, from ε∞ in a finite field, with that spectrum's dispersion.", "check_against_measurements": {"summary": "Against measurements on dense films and bulk glasses of oxides and oxynitrides, this method's mean error, and its root-mean-square error in a change, were: density 1% low and 5% (45 cases); Young's modulus 18% low and 21% (29 cases); index 1% high and 3% (34 cases); dielectric constant κ 3% low and 37% (76 cases); Tauc gap 13% low and 23% (31 cases, and 1 with no value). Over amorphous materials of all sorts, they were 1% high and 2% for 50 bond lengths, and 1% high and 13% for 53 coordination numbers. No formation energy or thermal conductivity was compared.", "properties": {"density": {"bar": "met", "least_change_taken_as_resolved": "12%"}, "Young's modulus": {"bar": "missed, with an error in a change of 21% (23% among films), against a bar of 11% and 64% for predicting no change", "least_change_taken_as_resolved": "26%"}, "refractive index": {"bar": "missed, with an error in a change of 4.1% among films, against a bar of 3.5% and 19% for predicting no change", "least_change_taken_as_resolved": "7%"}, "dielectric constant κ": {"bar": "missed, with an error in a change of 37% (45% among films), against a bar of 15% and 90% for predicting no change", "least_change_taken_as_resolved": "57%"}, "Tauc gap": {"bar": "missed, with an error in a change of 23%, against a bar of 9% and 39% for predicting no change", "least_change_taken_as_resolved": "26%"}, "mean bond length": {"bar": "missed, with an error in a change of 2.7% among films, against a bar of 2% and 22% for predicting no change", "least_change_taken_as_resolved": "4%"}, "mean coordination number": {"bar": "missed, with an error in a change of 13% (15% among films), against a bar of 10% and 69% for predicting no change", "least_change_taken_as_resolved": "17%"}}}, "atoms_in_the_cell": {"Al": 8, "Hf": 5, "O": 67, "Ta": 18}, "density_g_per_cm3": 6.893, "youngs_modulus_gpa": 100.224, "mean_coordination": 5.452, "mean_bond_length_angstrom": 1.965, "formation_energy_ev_per_atom": -3.169, "static_dielectric_constant": 14.657, "refractive_index": 1.982, "tauc_gap_ev": 4.808, "bulk_modulus_gpa": 71.302, "shear_modulus_gpa": 39.592, "electronic_dielectric_constant": 3.789, "hse06_gap_between_levels_at_gamma_ev": 4.54, "failures": [], "structure_from_the_learned_potential": {"cubic_cell_side_angstrom": 10.958, "positions_angstrom": {"Al": [[8.045, 6.56, 6.649], [10.153, 7.543, 8.895], [8.019, 5.354, 9.335], [0.906, 4.686, 8.285], [5.197, 2.25, 10.471], [3.787, 4.443, 8.99], [1.479, 3.408, 2.681], [10.676, 2.188, 6.967]], "Hf": [[9.916, 10.122, 4.035], [3.488, 5.332, 6.066], [4.42, 10.356, 8.882], [1.123, 10.098, 7.429], [9.654, 4.498, 4.175]], "O": [[7.353, 4.947, 10.924], [1.311, 7.85, 2.766], [10.7, 6.12, 4.741], [3.84, 8.016, 3.632], [5.752, 10.947, 7.347], [0.399, 3.109, 8.172], [8.395, 5.309, 2.688], [2.594, 10.001, 5.762], [7.011, 5.917, 7.992], [6.199, 6.706, 3.752], [8.895, 3.914, 9.048], [8.932, 0.881, 3.89], [7.941, 5.52, 5.301], [4.317, 1.396, 0.732], [1.598, 7.16, 0.394], [6.414, 1.752, 5.63], [1.521, 5.367, 6.817], [10.792, 3.742, 2.893], [6.9, 2.176, 10.6], [1.764, 2.036, 1.589], [9.93, 7.452, 1.561], [1.938, 10.046, 0.958], [2.161, 4.463, 9.681], [8.369, 10.618, 5.959], [5.166, 4.357, 5.13], [2.004, 4.866, 1.713], [9.696, 6.685, 7.22], [10.655, 10.892, 8.502], [8.226, 8.867, 3.763], [5.557, 6.929, 10.063], [4.159, 6.532, 1.341], [10.307, 4.975, 0.578], [4.829, 6.863, 6.103], [4.212, 8.728, 7.511], [9.979, 2.972, 5.483], [8.856, 6.76, 9.981], [8.944, 1.797, 7.266], [4.532, 1.475, 8.998], [0.872, 0.972, 6.387], [2.085, 2.75, 4.209], [0.741, 0.144, 3.951], [3.985, 3.662, 7.418], [4.784, 4.062, 10.415], [2.495, 10.418, 8.729], [6.596, 2.781, 8.071], [0.254, 6.004, 9.277], [5.946, 9.31, 1.928], [2.333, 7.376, 5.736], [3.652, 1.384, 6.086], [0.63, 8.172, 7.88], [5.528, 9.439, 4.935], [8.923, 8.969, 8.367], [6.21, 8.923, 8.929], [9.405, 1.23, 10.383], [2.925, 5.483, 4.084], [6.93, 7.064, 1.189], [3.996, 6.02, 8.25], [7.794, 3.306, 4.178], [7.802, 0.156, 8.828], [10.861, 8.906, 5.488], [7.908, 9.526, 10.941], [5.784, 4.501, 2.235], [3.385, 0.38, 3.354], [10.619, 8.884, 10.377], [10.307, 9.927, 2.082], [4.725, 9.744, 10.739], [7.045, 8.042, 6.698]], "Ta": [[2.801, 6.691, 2.69], [2.167, 1.005, 4.837], [1.075, 5.451, 0.05], [5.152, 1.967, 7.063], [9.384, 10.411, 9.822], [3.839, 8.623, 5.505], [0.425, 7.181, 6.102], [6.55, 4.827, 4.039], [8.283, 1.782, 5.369], [7.456, 9.849, 7.375], [8.808, 6.139, 1.049], [5.463, 7.265, 8.045], [6.283, 8.676, 0.091], [5.619, 5.484, 0.662], [6.444, 8.541, 3.542], [2.892, 0.609, 1.591], [8.122, 2.228, 9.179], [0.482, 8.778, 1.211]]}}, "structure_relaxed_by_dft": {"cubic_cell_side_angstrom": 10.941, "positions_angstrom": {"Al": [[8.03, 6.531, 6.643], [10.137, 7.548, 8.906], [7.993, 5.359, 9.333], [0.871, 4.685, 8.294], [5.214, 2.271, 10.44], [3.756, 4.454, 8.968], [1.496, 3.352, 2.673], [10.661, 2.188, 6.943]], "Hf": [[9.916, 10.096, 4.014], [3.457, 5.335, 6.03], [4.397, 10.36, 8.836], [1.088, 10.077, 7.375], [9.625, 4.491, 4.147]], "O": [[7.334, 4.958, 10.921], [1.279, 7.888, 2.822], [10.641, 6.124, 4.739], [3.831, 7.985, 3.596], [5.771, 0.007, 7.329], [0.385, 3.098, 8.169], [8.356, 5.303, 2.693], [2.588, 9.974, 5.731], [6.987, 5.906, 7.986], [6.196, 6.665, 3.778], [8.892, 3.942, 9.02], [8.959, 0.875, 3.866], [7.918, 5.461, 5.319], [4.387, 1.438, 0.757], [1.625, 7.103, 0.514], [6.406, 1.75, 5.609], [1.479, 5.367, 6.819], [10.801, 3.738, 2.887], [6.918, 2.214, 10.571], [1.807, 1.976, 1.598], [9.918, 7.453, 1.58], [1.953, 10.011, 0.949], [2.141, 4.45, 9.66], [8.377, 10.611, 5.953], [5.123, 4.32, 5.125], [2.028, 4.8, 1.702], [9.674, 6.661, 7.238], [10.63, 10.873, 8.485], [8.211, 8.846, 3.732], [5.562, 6.934, 10.053], [4.147, 6.544, 1.326], [10.267, 4.965, 0.599], [4.829, 6.838, 6.087], [4.228, 8.731, 7.471], [9.958, 2.977, 5.47], [8.831, 6.762, 9.985], [8.934, 1.8, 7.254], [4.537, 1.488, 8.983], [0.855, 0.974, 6.35], [2.11, 2.741, 4.213], [0.762, 0.102, 3.936], [3.959, 3.673, 7.402], [4.776, 4.075, 10.377], [2.483, 10.406, 8.656], [6.597, 2.793, 8.057], [0.256, 6.017, 9.306], [5.895, 9.336, 1.91], [2.345, 7.35, 5.747], [3.64, 1.358, 6.106], [0.632, 8.149, 7.877], [5.539, 9.399, 4.902], [8.915, 8.96, 8.378], [6.195, 8.929, 8.91], [9.42, 1.248, 10.375], [2.873, 5.487, 4.065], [6.885, 7.076, 1.234], [3.967, 6.036, 8.248], [7.78, 3.276, 4.138], [7.816, 0.171, 8.825], [10.85, 8.903, 5.512], [7.882, 9.502, 10.917], [5.756, 4.472, 2.232], [3.419, 0.367, 3.347], [10.62, 8.844, 10.356], [10.271, 9.947, 2.038], [4.673, 9.769, 10.709], [7.053, 8.025, 6.689]], "Ta": [[2.747, 6.69, 2.653], [2.192, 0.98, 4.819], [1.06, 5.405, 0.079], [5.156, 2.005, 7.042], [9.386, 10.392, 9.835], [3.845, 8.601, 5.478], [0.423, 7.148, 6.113], [6.527, 4.789, 4.037], [8.283, 1.765, 5.344], [7.447, 9.84, 7.372], [8.776, 6.155, 1.06], [5.453, 7.256, 8.026], [6.238, 8.681, 0.087], [5.589, 5.472, 0.671], [6.431, 8.5, 3.49], [2.97, 0.573, 1.567], [8.156, 2.232, 9.168], [0.492, 8.776, 1.224]]}}, "run_times": ["melt and quench on the learned potential PET-MAD-S 1.6 (with VASP's single points, to correct its pressure), 6 runs (98 to 99 atoms): 6,226 to 9,134 s each on 4 vCPUs (AMD EPYC).", "r²SCAN+rVV10 relaxation in VASP, 6 runs (98 to 99 atoms): 284 to 630 s each on 16 vCPUs (AMD EPYC, Intel Xeon).", "r²SCAN response to a field in VASP, 4 runs (98 to 99 atoms): 953 to 2,181 s each on 16 vCPUs (AMD EPYC, Intel Xeon).", "r²SCAN+rVV10 force constants in VASP, 4 runs (98 to 99 atoms): 556 to 843 s each on 16 vCPUs (AMD EPYC).", "r²SCAN+rVV10 elastic constants in VASP, 6 runs (98 to 99 atoms): 852 to 1,560 s each on 16 vCPUs (AMD EPYC, Intel Xeon).", "HSE06 levels in VASP, 4 runs (98 to 99 atoms): 124 to 283 s each on 16 vCPUs (AMD EPYC, Intel Xeon).", "r²SCAN optical spectrum in VASP, 4 runs (98 to 99 atoms): 366 to 959 s each on 16 vCPUs (AMD EPYC, Intel Xeon)."]}